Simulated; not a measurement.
{"formula": "Ca2Au5Ga3", "space_group": "P-4m2", "property": "Mössbauer parameters", "of": {"nucleus": "197Au"}, "method": {"name": "r²SCAN", "program": "dft", "known_error": "Those of linear gold(I) were 11 to 38% too small, and those of square-planar gold(III) up to 1.9 mm/s off, most of all where the measured one is near zero."}, "notes": ["Spin–orbit coupling is left out, which can move the gradients at and beside Au. In our tests it moved some heavy elements' by next to nothing, and Bi's in Bi₂Se₃ by over half.", "The line was fitted to shifts from −1.47 to +2.45 mm/s, so one outside that range may be further off."], "structure": {"cell": {"a": 4.181, "c": 11.707}, "sites": [["Ca", "2g", 0, 0.5, 0.2493], ["Au", "1a", 0, 0, 0], ["Au", "1b", 0.5, 0.5, 0], ["Au", "1c", 0.5, 0.5, 0.5], ["Au", "2g", 0, 0.5, 0.8402], ["Ga", "1d", 0, 0, 0.5], ["Ga", "2g", 0, 0.5, 0.6305]], "relaxed_in": "r²SCAN", "starting_structure": "a calculated one from the Alexandria database"}, "values": {"sites": {"Au1": {"isomer_shift_mm_per_s": null, "quadrupole_splitting_mm_per_s": 1.07, "Vzz_1e21_V_per_m2": 10.1, "asymmetry": 0, "Vzz_axis": "along c"}, "Au2": {"isomer_shift_mm_per_s": null, "quadrupole_splitting_mm_per_s": 1.09, "Vzz_1e21_V_per_m2": 10.3, "asymmetry": 0, "Vzz_axis": "along c"}, "Au3": {"isomer_shift_mm_per_s": null, "quadrupole_splitting_mm_per_s": -0.98, "Vzz_1e21_V_per_m2": -9.23, "asymmetry": 0, "Vzz_axis": "along c"}, "Au4": {"isomer_shift_mm_per_s": null, "quadrupole_splitting_mm_per_s": -2.62, "Vzz_1e21_V_per_m2": -24.7, "asymmetry": 0.0, "Vzz_axis": "along c (towards a neighbouring Ga)"}}}, "ground_state": {"method": "r²SCAN", "program": "dft", "energy_above_hull_meV_per_atom": 78, "magnetic_order": "none"}, "notes_on_the_results": {"notes": ["The parameters are for atoms at rest. Velocities are for the γ ray of 77.3 keV. The splitting has the sign of eQVzz, for the ground level's tabulated quadrupole moment Q of +547 mb (Stone, IAEA, INDC(NDS)-0833, 2021). A site's number counts its element's sites in the structure's order.", "At Au1 the isomer shift comes out as +1.59 mm/s.", "At Au2 the isomer shift comes out as +1.73 mm/s.", "At Au3 the isomer shift comes out as +3.10 mm/s.", "At Au4 the isomer shift comes out as +4.35 mm/s.", "By Löwdin's projections in the DFT code, Au1's d orbitals hold 9.76 electrons, and dxy + dx²−y² − (dxz + dyz)/2 − dz² is 0.00, with z along the axis of Vzz; Au2's d orbitals hold 9.75 electrons, and dxy + dx²−y² − (dxz + dyz)/2 − dz² is +0.01, with z along the axis of Vzz; Au4's d orbitals hold 9.68 electrons, and dxy + dx²−y² − (dxz + dyz)/2 − dz² is +0.07, with z along the axis of Vzz. These counts move charge from anions to cations, so they compare only between sites with like neighbours, and to about 0.03 electron. A positive imbalance makes Vzz more positive, but uneven p orbitals, which aren't counted, often outweigh it.", "The isomer shift is against a source in Pt, from the density at the nucleus by a straight line that is fitted to the measured shifts of 12 sites. It misses those by nearly a fifth of their range, so the shift isn't given as a value."]}, "run_times": {"this_property": ["r²SCAN single point with electric field gradients (10 atoms, 1,960 k-points): 2.1 min on 4 vCPUs (Intel Xeon).", "r²SCAN single point with electric field gradients on a coarser k-mesh as a check (10 atoms, 968 k-points): 2.4 min on 4 vCPUs (Intel Xeon).", "r²SCAN single point (10 atoms, 432 k-points): 98 s on 4 vCPUs (Intel Xeon).", "Together these used 25 vCPU-minutes."]}}